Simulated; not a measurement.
{"property": "migration barrier of a dopant or an impurity", "host": "BAs", "host_structure": "zinc-blende", "guest": "Au", "defect": "interstitial Au", "charge": 1, "unpaired_electrons": 0, "choice_of_charge": "A rough first look in r²SCAN tried the charges +3, +1, 0 and −1, and set aside +3, for which it had no lowest form that held its carriers. This one was taken as the lowest of the rest over part of the gap. It needn't be the stable one at a given Fermi level.", "definition": "The highest point of the lowest path that was found on which the guest can travel without end in at least one direction, counted from the defect's lowest form (a form is a relaxed local minimum), at a fixed charge and spin. As for diffusion in equilibrium, the path needn't pass through that form, though a guest that starts there has to get out of it first. The guest may take a host atom's site while that atom stays beside it (within 3.3 Å for the lowest form, unless the path has a lower one, and about 4.7 Å on the way, or 0.3 Å more in the larger cell). It leaves out the energy to form the defect, and any trapping at others.", "method": "Plane-wave PAW DFT in our DFT code, on the host's r²SCAN lattice, with the supercell fixed and all atoms free. Forms were relaxed from many starts and joined by climbing-image elastic bands, in r²SCAN at 420 eV, in 64 sites with 2×2×2 k-points. The search then went on from its low forms and hops in 216 sites with one mean-value k-point. In all it took 78 relaxations and 66 bands in r²SCAN. r²SCAN's barrier is from single points on the deciding structures, at 520 eV with 2×2×2 k-points. HSE06's adds to each of those the change from r²SCAN to HSE06 in the 64-site cell, where both relaxed the forms and the bands. HSE06 had no search of its own. The barrier has no spin polarisation. Single points at 420 eV, with the searches' k-points, then tested the lowest form and the highest saddle against r²SCAN's triplet and, if that lay under 2.5 eV above, against a start with opposite spins. Warnings about magnetism can come from those. A charged cell has a uniform background, and no correction, which would nearly cancel in a barrier. There is no zero-point, thermal, spin–orbit or added dispersion term.", "known_errors": "Against measured barriers of interstitials, r²SCAN missed 13 in covalent semiconductors, mostly silicon, by 0.11 eV on average (at worst 0.75 too low); 5 of H, Li and He in TiO₂, SnO₂ and In₂O₃ by 0.42 eV on average (at worst 1.15 too low); and 10 loosely measured ones, most in nitrides, by 0.43 eV on average (at worst 1.15 too low). HSE06 did about as well. None was of a halogen or in HfO₂, ZrO₂ or Al₂O₃, and a measured barrier can include trapping or be along a harder direction. The search can miss a lower form or path. A second one, with other random starts and twice the effort, moved 3 of 97 barriers by over 0.1 eV. VASP, on the same structures, came within 0.02 eV of 18 r²SCAN barriers of closed-shell defects in hosts with a gap, on average, and 0.11 at worst.", "migration_barrier_eV": {"r2SCAN": 0.68, "HSE06": 0.74}, "r2SCAN_barrier_is_for_travel": "in all three dimensions", "directions": {"about": "These are r²SCAN's as relaxed, and those by extent count from form A. Directions and planes are in the conventional cell, and stand for their equivalents, which together may span more dimensions than one path does. All but the lowest had a lighter search, and so are upper bounds.", "r2SCAN_barriers_by_extent_of_travel_eV": {"in all three dimensions": 0.69}}, "path": {"about": "Structures and energies here are r²SCAN's as relaxed, before the final single points, and energies count from form A. A letter stands for all of a form's copies by symmetry, and a hop may be taken either way. Up to five of the lowest forms are listed, with those on the path. Other atoms than those named may lie well off their sites.", "forms": {"A": {"r2SCAN_energy_eV": 0.0, "is": "Au between the sites. Nearest to the guest are 3 B at 2.05 to 2.34 Å and 3 As at 2.30 to 2.50 Å."}, "B": {"r2SCAN_energy_eV": 0.59, "is": "Au on a site of B, with a displaced B atom 2.0 Å from it. Nearest to the guest are 1 B at 2.02 Å and 4 As at 2.38 to 2.41 Å."}}, "hops": [{"hop": 1, "between": ["A", "A"], "largest_moves": "Au by 1.9 Å", "r2SCAN_energies_along_it_eV": [0.0, 0.3, 0.57, 0.69, 0.6, 0.45, 0.22, 0.0], "is_the_highest": true}, {"hop": 2, "between": ["A", "A"], "largest_moves": "Au by 0.9 Å", "r2SCAN_energies_along_it_eV": [0.05, 0.09, 0.14, 0.08, 0.03]}, {"hop": 3, "between": ["A", "A"], "largest_moves": "Au by 0.6 Å, As by 0.5 Å, B by 0.5 Å and B by 0.5 Å", "r2SCAN_energies_along_it_eV": [0.05, 0.12, 0.13, 0.12, 0.05]}], "a_sequence_of_hops_that_repeats": [1, 2, 3], "at_the_highest_saddle": "Nearest to the guest are 1 B at 1.89 Å and 2 As at 2.28 to 2.29 Å."}, "r2SCAN_as_relaxed_by_sites_in_the_supercell_eV": {"64": 0.83, "216": 0.69, "64, for the larger cell's form and saddle": 0.83}, "structures": {"about": "The cells are the host's r²SCAN ones. The atoms are those within 4.5 Å of the guest, in Å from it, as r²SCAN relaxed them. The saddle needn't lie beside the lowest form.", "space_group": "F-43m (216)", "conventional_cell_ang": [[4.784, 0.0, 0.0], [0.0, 4.784, 0.0], [0.0, 0.0, 4.784]], "supercell_ang": [[0.0, -14.351, 0.0], [-14.351, 0.0, 0.0], [0.0, 0.0, -14.351]], "lowest_form": ["Au 0.00 0.00 0.00", "B 1.10 0.28 1.71", "B -1.80 0.59 -1.10", "As -0.72 2.18 -0.01", "B 0.82 -1.95 -1.01", "As 2.28 -0.78 0.29", "As -0.44 -0.71 -2.36", "B -1.59 -1.87 1.42", "As -0.37 -0.75 2.74", "As -2.87 -0.67 0.21", "As -0.41 -3.11 0.22", "B 0.79 3.05 -1.05", "As 1.96 1.71 -2.16", "B 3.24 0.53 -0.98", "B 0.80 0.54 -3.42", "As 2.03 1.76 2.65", "B -1.70 3.04 1.49", "As -2.89 1.77 -2.28", "B 3.32 -2.00 1.50", "B -1.59 0.53 3.82", "As -2.80 1.72 2.61", "B -1.67 -1.92 -3.43", "As 2.02 -3.08 -2.20", "B -4.02 0.54 1.42", "B 0.82 -1.94 3.88"], "highest_saddle": ["Au 0.00 0.00 0.00", "B 0.02 -0.02 1.89", "As -1.60 1.60 -0.34", "As 1.60 -1.60 -0.33", "B -2.50 0.04 -1.37", "B -0.04 2.50 -1.37", "B 0.05 -2.52 -1.37", "B 2.52 -0.05 -1.37", "As -1.18 -1.20 -2.49", "As 1.20 1.18 -2.49", "As -1.28 -1.31 2.54", "As 1.31 1.28 2.54", "B -2.36 -2.38 1.11", "B 2.38 2.36 1.11", "B 0.01 -0.01 -3.69", "B -2.51 2.51 1.18", "B 2.52 -2.52 1.18", "As -3.58 -1.18 -0.08", "As 1.18 3.58 -0.08", "As -1.16 -3.60 -0.08", "As 3.60 1.16 -0.08", "B -2.44 0.01 3.60", "B -0.01 2.44 3.60", "B 0.03 -2.47 3.61", "B 2.47 -0.03 3.61", "As -3.60 1.20 2.34", "As -1.19 3.60 2.34", "As 1.21 -3.62 2.34", "As 3.62 -1.21 2.34"]}, "warnings_in_any_run_including_those_set_aside": {"cutoff_below_recommended": "The cutoff of 420 eV is below the recommended 500 eV.", "lost_moment": "An atom or the cell lost its initial magnetic moment.", "changed_spin": "The magnetic moment of an atom or the cell changed by 0.1 Bohr magnetons between two SCF runs.", "barrier_in_doubt": "The path is highest at an end point, so it has no barrier, to the accuracy of force_tolerance.", "neb_end_point": "The last end point has a residual force of 0.0552 eV/Å, so the barrier from this end point is underestimated."}, "run_times": ["a first look at one charge, with several r²SCAN relaxations side by side, in our DFT code (65 atoms): 611 s on 16 vCPUs (AMD EPYC).", "a stretch of the search, which is many r²SCAN relaxations and elastic bands, in our DFT code, 4 runs (65 to 217 atoms): 1,351 to 6,717 s each on 16 vCPUs (AMD EPYC).", "r²SCAN single point, in our DFT code, 2 runs (65 atoms): 39 to 63 s each on 16 vCPUs (AMD EPYC).", "r²SCAN single point, at the higher cutoff and on the finer mesh, in our DFT code, 2 runs (217 atoms): 152 to 229 s each on 16 vCPUs (AMD EPYC).", "relaxations in r²SCAN and then in HSE06, in our DFT code (65 atoms): 150 s on 16 vCPUs (AMD EPYC).", "elastic bands in r²SCAN and then in HSE06, with their ends' relaxations, in our DFT code (65 atoms): 615 s on 16 vCPUs (AMD EPYC).", "HSE06 single point, in our DFT code (65 atoms): 102 s on 16 vCPUs (AMD EPYC).", "r²SCAN single points that test a closed shell against spin-polarised states, in our DFT code (217 atoms): 552 s on 16 vCPUs (AMD EPYC).", "r²SCAN and HSE06 single points that test a closed shell against spin-polarised states, in our DFT code, 2 runs (65 atoms): 624 to 829 s each on 16 vCPUs (AMD EPYC)."]}